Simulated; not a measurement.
{"formula": "C12H24MnN10O8", "space_group": "P-1", "property": "Bader charges", "method": {"name": "r²SCAN+rVV10, with Bader's analysis of the density", "program": "our DFT code", "known_error": "In our tests on over 100 crystals, our DFT code's and VASP's mean charges of an element differed by 0.01 e in the median, and by about 0.3 e at most, in perchlorates, where our DFT code's match a calculation with all the electrons."}, "notes": ["Sites are numbered by element in the order of the structure's list, and are given only where an element's atoms differ by 0.05 e or more.", "A Bader charge is not an oxidation state: in a salt it's usually smaller, and in an alloy it also counts how the atoms share the space.", "Our own script averages the atoms' charges, and gives any maximum of the density on a bond between two like atoms of a non-metal or metalloid to those atoms.", "The remaining notes are on the crystal's structure and ground state.", "Without a U, the gap in r²SCAN+rVV10 of a compound with moments on an open d shell can be several times too narrow.", "r²SCAN+rVV10 can choose the wrong magnetic order, or give one to a crystal that really has none."], "caution": "The crystal's structure or ground state is in some doubt; see the notes after the results.", "values": {"mean_charges_e": {"Mn": 1.58, "C": 0.36, "O": -1.29, "N": -0.64, "H": 0.45}, "charges_of_unlike_sites_e": {"C1": 0.57, "C2": 0.02, "C3": 1.03, "C4": -0.01, "C5": 0.54, "C6": -0.01, "N1": -0.75, "N2": -1.36, "N3": -0.18, "N4": -0.74, "N5": -0.17, "H1": 0.64, "H2": 0.09, "H3": 0.65, "H4": 0.1, "H5": 0.63, "H6": 0.63, "H7": 0.08, "H8": 0.63, "H9": 0.64, "H10": 0.64, "H11": 0.08, "H12": 0.63}, "mean_basin_volumes_Å3": {"Mn": 10.3, "C": 9.3, "O": 19.0, "N": 13.5, "H": 3.2}}, "structure": {"cell": {"a": 7.922, "b": 8.59, "c": 8.565, "alpha": 83.45, "beta": 65.72, "gamma": 71.03}, "sites": [["Mn", "1a", 0, 0, 0], ["C", "2i", 0.0001, 0.1587, 0.3042], ["C", "2i", 0.0415, 0.7785, 0.537], ["C", "2i", 0.0946, 0.2923, 0.4786], ["C", "2i", 0.2109, 0.7896, 0.4004], ["C", "2i", 0.2756, 0.9198, 0.5936], ["C", "2i", 0.3296, 0.8603, 0.4305], ["O", "2i", 0.0919, 0.7443, 0.0487], ["O", "2i", 0.2991, 1.0017, 0.9381], ["O", "2i", 0.3503, 0.5101, 0.8028], ["O", "2i", 0.4153, 0.2464, 0.0001], ["N", "2i", 0.0892, 0.3377, 0.6252], ["N", "2i", 0.1115, 0.912, 0.7247], ["N", "2i", 0.2408, 0.3936, 0.5799], ["N", "2i", 0.2466, 0.3194, 0.3452], ["N", "2i", 0.3341, 0.3829, 0.4129], ["H", "2i", 0.0356, 0.6973, 0.1629], ["H", "2i", 0.1304, 0.1646, 0.1957], ["H", "2i", 0.18, 0.6568, 0.9615], ["H", "2i", 0.249, 0.7437, 0.2737], ["H", "2i", 0.3054, 0.4731, 0.7254], ["H", "2i", 0.3348, 0.0959, 0.9561], ["H", "2i", 0.3642, 0.975, 0.6233], ["H", "2i", 0.3477, 0.286, 0.1215], ["H", "2i", 0.3839, 0.9041, 0.9703], ["H", "2i", 0.4005, 0.3442, 0.9282], ["H", "2i", 0.463, 0.8698, 0.328], ["H", "2i", 0.4606, 0.5491, 0.7256]], "relaxed_in": "r²SCAN+rVV10", "starting_structure": "a measured one from the Crystallography Open Database"}, "ground_state": {"method": "r²SCAN+rVV10", "program": "our DFT code", "energy_above_hull_meV_per_atom": 184, "magnetic_order": "ferromagnetic", "kind_of_order_is_decided_in_this_method": false}, "notes_on_the_results": {"notes": ["The basins leave out 4% of the cell, where the density is under 0.001 electrons per bohr³.", "The remaining notes are on the crystal's structure and ground state.", "Its volume ends 6% smaller than in the measured structure from which it began. The calculation leaves out thermal and zero-point expansion.", "The magnetic order is undecided, since the lowest states are too close to rank with confidence. The spins lie 7.9 Å or more apart and hardly couple, so they would be paramagnetic at all but the lowest temperatures."]}, "run_times": {"this_property": ["Our DFT code, r²SCAN+rVV10 single point with Bader charges (55 atoms, 80 k-points, spin-polarised): 95 s on 16 vCPUs (AMD EPYC)."]}}